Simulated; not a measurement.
{"formula": "BaYb2CuO5", "space_group": "Pnma", "property": "a calculation that gave no result", "of": "relaxed structure and ground state", "method": {"name": "r²SCAN", "program": "VASP 6.6.1", "in_general": "The crystal is relaxed with density functional theory in VASP, a plane-wave PAW code, using r²SCAN, a meta-GGA functional, with spin. DFT starts from a learned potential's guess (PET-MAD or PET-OMat) where that lies near the starting structure, and from the starting structure too where the guess goes far. A few collinear magnetic orders are tried wherever a moment survives, and the relaxation keeps the starting symmetry unless such an order lowers it. All this is at 0 K, for perfectly ordered crystals, without zero-point energy, spin–orbit coupling, a Hubbard U or long-range dispersion forces. VASP gives the energies, forces and stresses, and our own optimiser moves the atoms and the cell, with the stress corrected for the finite cutoff."}, "notes": ["Its times may leave out other runs that it had begun."], "structure": {"relaxed_in": null, "starting_structure": "a measured one from the Crystallography Open Database", "before_relaxation": {"space_group": "Pnma", "cell": {"a": 12.065, "b": 5.615, "c": 7.057}, "sites": [["Ba", "4c", 0.0952, 0.25, 0.0708], ["Yb", "4c", 0.2116, 0.25, 0.6176], ["Yb", "4c", 0.4262, 0.25, 0.8972], ["Cu", "4c", 0.3406, 0.25, 0.2874], ["O", "4c", 0.3989, 0.25, 0.5847], ["O", "8d", 0.0671, 0.5065, 0.6649], ["O", "8d", 0.2279, 0.0025, 0.3594]]}}, "notes_on_the_results": {"notes": ["It was stopped before it finished."]}, "run_times": {"this_calculation": ["The learned potential PET-MAD, first guess at the structure, which DFT may not use (36 atoms): 11 s on 4 vCPUs (Intel Xeon).", "VASP, r²SCAN single point, unfinished (36 atoms, 12 k-points, spin-polarised, light settings): 6.0 h on 4 vCPUs (AMD EPYC).", "Together these used 24 vCPU-hours."]}}